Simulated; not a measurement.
{"formula": "Nb14WPt", "space_group": "Cmmm", "property": "plasma frequency and Fermi velocity", "method": {"name": "r²SCAN", "program": "The DFT code and BoltzTraP2 26.3.1", "known_error": "In our tests on 28 metals, its plasma frequencies missed the measured ones by 13% in the median and were mostly too high, most of all in the magnets Fe and FeSn, at 1.7 and 2.6 times the measured."}, "notes": ["BoltzTraP2 interpolated the bands from 6636 irreducible k-points. The sums over the Fermi surface are at 300 K, without spin–orbit coupling. The plasma frequency is Drude's, unscreened. All electrons are taken to have one mean free path λ, which isn't calculated. Correlations that make electrons heavier are left out."], "structure": {"cell": {"a": 6.546, "b": 9.382, "c": 9.168}, "sites": [["Nb", "2a", 0, 0, 0], ["Nb", "2b", 0.5, 0, 0], ["Nb", "4e", 0.25, 0.25, 0], ["Nb", "4f", 0.25, 0.25, 0.5], ["Nb", "8n", 0, 0.2492, 0.2537], ["Nb", "8o", 0.2555, 0, 0.2538], ["W", "2c", 0.5, 0, 0.5], ["Pt", "2d", 0, 0, 0.5]], "relaxed_in": "r²SCAN", "starting_structure": "a calculated one from the Alexandria database"}, "values": {"plasma_frequency_eV": 5.64, "rms_fermi_velocity_1e5_m_per_s": 4.89, "resistivity_times_mean_free_path_1e-16_ohm_m2": 8.08, "lowest_plasma_frequency_eV": 4.93, "highest_plasma_frequency_eV": 6.69, "resistivity_times_mean_free_path_along_best_axis_1e-16_ohm_m2": 5.74, "resistivity_times_mean_free_path_along_worst_axis_1e-16_ohm_m2": 10.6}, "ground_state": {"method": "r²SCAN", "program": "dft", "energy_above_hull_meV_per_atom": 18, "magnetic_order": "none"}, "notes_on_the_results": {"notes": ["The plasma frequency is 6.69 eV along a, 5.14 along b and 4.93 along c, with a root mean square of 5.64. On their own k-mesh, these sums have 0.90 states per eV and atom at the Fermi level.", "The resistivity times λ is 5.74 × 10⁻¹⁶ Ω m² along a, 9.74 along b and 10.6 along c, with a harmonic mean of 8.08."]}, "run_times": {"this_property": ["r²SCAN single point with band energies, 20 runs (16 atoms, 180 k-points): from 17 s (bands at 55 k-points) to 74 s (bands at 829 k-points) on 16 vCPUs (AMD EPYC), summing to 17 min.", "BoltzTraP2, band interpolation and Boltzmann transport, 5 runs (16 atoms, 16 bands): from 8 s (333 irreducible k-points) to 49 s (2,316 irreducible k-points) on 4 vCPUs (Intel Xeon), summing to 89 s.", "BoltzTraP2, band interpolation and Boltzmann transport (16 atoms, 16 bands, 6,636 irreducible k-points): 5.3 min on 32 vCPUs (AMD EPYC).", "Together these used 7.4 vCPU-hours."]}}